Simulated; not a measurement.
{"formula": "GaN", "space_group": "P6_3mc", "property": "the elastic constants, and the bulk, shear and Young's moduli", "method": {"name": "small strains, starting from the crystal as relaxed in PBE", "program": "our DFT code", "run_in": "PBE", "as_run": ["Our DFT code strained the relaxed crystal, in PBE."], "in_general": "The cell is strained slightly along each independent direction, its atoms are relaxed, and the elastic constants are read from the stresses, in the ground state's own method and magnetic order. The moduli are Hill's means for a dense polycrystal at 0 K. They say how a perfect crystal gives at first, and nothing of when it yields or breaks. Our DFT code, VASP or ABINIT gives the forces and stresses, and our own scripts fit the constants to them. Outside our DFT code they also relax the atoms, and they correct VASP's stress for its cutoff."}, "notes": ["Our DFT code strained the relaxed crystal, in PBE."], "structure": {"cell": {"a": 3.218, "c": 5.243}, "sites": [["Ga", "2b", "1/3", "2/3", 0], ["N", "2b", "1/3", "2/3", 0.3767]], "relaxed_in": "PBE", "starting_structure": "a calculated one from the Materials Project"}, "values": {"bulk_modulus_in_GPa": 173, "shear_modulus_in_GPa": 104, "Young's_modulus_in_GPa": 260}, "notes_on_the_results": {"notes": ["Elastic constants in GPa (atoms relaxed under strains of about 1%, x along a and y in the plane of a and b): C₁₁ = 324, C₁₂ = 113, C₁₃ = 80.3, C₃₃ = 357, C₄₄ = 89.4.", "A polycrystal, by Hill's mean: bulk modulus 173 GPa, shear modulus 104 GPa, Young's modulus 260 GPa, Poisson's ratio 0.25."]}, "run_times": {"this_calculation": ["Our DFT code, PBE relaxation in a fixed cell for the elastic constants, 4 runs (4 atoms, 486 k-points, 3 steps): 8 to 9 s each on 4 vCPUs (Intel Xeon), summing to 34 s."]}}